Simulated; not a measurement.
{"formula": "Ag2S", "space_group": "Cmcm", "property": "infrared spectrum", "method": {"name": "r²SCAN, from the harmonic vibrations at Γ and the Born charges", "program": "dft", "known_error": "In our tests of r²SCAN on 200 measured infrared and Raman lines of 41 crystals, half of the frequencies were within 1.6% and nine in ten within 7%, soft ones worst, but no intensity was compared with a measurement."}, "notes": ["By symmetry, the optical modes are 2Ag + 2B1g + 2B3g, seen in Raman spectra alone; 3B1u + 3B2u + 2B3u, seen in infrared spectra alone; and Au, seen in neither.", "Only a few kinds of bond are examined in naming a mode's motion, so it may also stretch others.", "The lines are at their harmonic, transverse frequencies. Stability away from Γ wasn't calculated. Intensities are areas, averaged over directions and for a mole of the formula as it's written. A relative one has the largest as 100, and is null where symmetry forbids the line. Brackets give the direction of the field that is absorbed. Only the main shares of the kinetic energy are given.", "The remaining notes are on the crystal's structure and ground state.", "r²SCAN puts Cu's and Ag's filled d levels too high, so such a compound's gap is typically 0.6 to 1.1 eV too narrow, and can close."], "caution": "The crystal's structure or ground state is in some doubt; see the notes after the results.", "values": {"infrared_active_lines": 8, "strongest_line_cm-1": 250, "its_intensity_km_per_mol": 128, "total_intensity_km_per_mol": 351, "highest_polar_longitudinal_frequency_cm-1": 302, "lines": [{"frequency_cm-1": 33, "symmetry": "B1u (∥ c)", "relative_intensity": 0, "raman_active": false, "kinetic_energy": "Ag 100%"}, {"frequency_cm-1": 35, "symmetry": "B3g", "relative_intensity": null, "raman_active": true, "kinetic_energy": "Ag 100%"}, {"frequency_cm-1": 41, "symmetry": "B1g", "relative_intensity": null, "raman_active": true, "kinetic_energy": "Ag 75%, S 25%"}, {"frequency_cm-1": 45, "symmetry": "B1u (∥ c)", "relative_intensity": 8, "raman_active": false, "kinetic_energy": "Ag 80%, S 20%"}, {"frequency_cm-1": 49, "symmetry": "Au", "relative_intensity": null, "raman_active": false, "kinetic_energy": "Ag 100%"}, {"frequency_cm-1": 49, "symmetry": "B2u (∥ b)", "relative_intensity": 0, "raman_active": false, "kinetic_energy": "Ag 100%"}, {"frequency_cm-1": 49, "symmetry": "Ag", "relative_intensity": null, "raman_active": true, "kinetic_energy": "Ag 98%"}, {"frequency_cm-1": 66, "symmetry": "B3u (∥ a)", "relative_intensity": 5, "raman_active": false, "kinetic_energy": "Ag 88%"}, {"frequency_cm-1": 105, "symmetry": "B2u (∥ b)", "relative_intensity": 22, "raman_active": false, "kinetic_energy": "Ag 81%, S 19%"}, {"frequency_cm-1": 220, "symmetry": "Ag", "relative_intensity": null, "raman_active": true, "kinetic_energy": "S 98%", "motion": "stretches Ag–S"}, {"frequency_cm-1": 250, "symmetry": "B3u (∥ a)", "relative_intensity": 100, "raman_active": false, "kinetic_energy": "S 75%, Ag 25%", "motion": "stretches Ag–S"}, {"frequency_cm-1": 251, "symmetry": "B1g", "relative_intensity": null, "raman_active": true, "kinetic_energy": "S 75%, Ag 25%", "motion": "stretches Ag–S"}, {"frequency_cm-1": 259, "symmetry": "B3g", "relative_intensity": null, "raman_active": true, "kinetic_energy": "S 100%", "motion": "stretches Ag–S"}, {"frequency_cm-1": 275, "symmetry": "B2u (∥ b)", "relative_intensity": 77, "raman_active": false, "kinetic_energy": "S 68%, Ag 32%", "motion": "stretches Ag–S"}, {"frequency_cm-1": 287, "symmetry": "B1u (∥ c)", "relative_intensity": 60, "raman_active": false, "kinetic_energy": "S 67%, Ag 33%", "motion": "stretches Ag–S"}]}, "structure": {"cell": {"a": 4.761, "b": 6.962, "c": 7.379}, "sites": [["Ag", "4a", 0, 0, 0], ["Ag", "4c", 0, 0.3869, 0.25], ["S", "4c", 0, 0.775, 0.25]], "relaxed_in": "r²SCAN", "starting_structure": "a calculated one from the Materials Project"}, "ground_state": {"method": "r²SCAN", "program": "dft", "energy_above_hull_meV_per_atom": 0, "magnetic_order": "none"}, "notes_on_the_results": {"notes": ["The Born charges, as means over directions and each element's atoms, are 0.90 for Ag and −1.81 for S. A line's dipole needn't follow from the mean Born charges, since their principal values run from 0.53 to 1.39 for Ag.", "The remaining notes are on the crystal's structure and ground state.", "The crystal's relaxation began in space group P2_1/c with 12 atoms in the primitive cell, and ended within 0.03 Å of the higher symmetry of space group Cmcm.", "Only estimates put some other structures of this formula higher, so one may still be lower. They rest partly on a stored DFT result in the DFT code's r²SCAN+rVV10, shifted by a fit to the scale of the DFT code's r²SCAN, and partly on a structure that a learned potential relaxed, and DFT didn't."]}, "run_times": {"this_property": ["r²SCAN DFPT Γ-point phonons, permittivity and Born charges with their ground state (6 atoms, 144 k-points, 600-point k-mesh for the density and further k-points of its own for the field's response): 44 s on 16 vCPUs (AMD EPYC)."]}}